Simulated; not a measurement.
{"formula": "CaMgMo2O8", "space_group": "I-4m2", "property": "electric field gradients and quadrupole couplings", "method": {"name": "r²SCAN", "program": "dft", "known_error": "In our tests on 74 crystals, 83 quadrupole couplings of various elements lay typically 10% from the measured ones, and within 25% four times in five, though small ones can be far off."}, "notes": ["The gradients are for atoms at rest. Vzz is the tensor's principal value of largest size. A coupling is the size of eQVzz/h, for the isotope's tabulated quadrupole moment Q (Stone, IAEA, INDC(NDS)-0833, 2021). A site's number counts its element's sites in the structure's order.", "The remaining notes are on the crystal's structure and ground state.", "In a wide-gap oxide of Ti, V, Nb, Ta, Mo or W, the gap in r²SCAN is typically 0 to 15% below the measured edge of absorption, by our tests."], "structure": {"cell": {"a": 7.093, "c": 6.541}, "sites": [["Ca", "2a", 0, 0, 0], ["Mg", "2c", 0, 0.5, 0.25], ["Mo", "2b", 0, 0, 0.5], ["Mo", "2d", 0, 0.5, 0.75], ["O", "8i", 0.2006, 0, 0.6622], ["O", "8i", 0.308, 0, 0.0804]], "relaxed_in": "r²SCAN", "starting_structure": "a calculated one from the Alexandria database"}, "values": {"sites": {"Ca": {"Vzz_1e21_V_per_m2": 5.18, "asymmetry": 0.0, "isotope": "43Ca", "quadrupole_coupling_size_MHz": 5.11, "highest_NQR_line_MHz": 1.09}, "Mg": {"Vzz_1e21_V_per_m2": 1.46, "asymmetry": 0.0, "Vzz_axis": "along c", "isotope": "25Mg", "quadrupole_coupling_size_MHz": 7.03, "highest_NQR_line_MHz": 2.11}, "Mo1": {"Vzz_1e21_V_per_m2": -0.98, "asymmetry": 0.0, "isotope": "95Mo", "quadrupole_coupling_size_MHz": 0.524, "highest_NQR_line_MHz": 0.157}, "Mo2": {"Vzz_1e21_V_per_m2": -6.98, "asymmetry": 0.0, "isotope": "95Mo", "quadrupole_coupling_size_MHz": 3.71, "highest_NQR_line_MHz": 1.11}, "O1": {"Vzz_1e21_V_per_m2": 2.77, "asymmetry": 0.54, "isotope": "17O", "quadrupole_coupling_size_MHz": 1.72, "highest_NQR_line_MHz": 0.49}, "O2": {"Vzz_1e21_V_per_m2": 1.77, "asymmetry": 0.44, "isotope": "17O", "quadrupole_coupling_size_MHz": 1.09, "highest_NQR_line_MHz": 0.317}}}, "ground_state": {"method": "r²SCAN", "program": "dft", "energy_above_hull_meV_per_atom": 102, "magnetic_order": "none"}, "run_times": {"this_property": ["r²SCAN single point with electric field gradients (12 atoms, 256 k-points): 12 s on 4 vCPUs (AMD EPYC)."]}}